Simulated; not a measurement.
{"formula": "CaYRu2In4", "space_group": "Amm2", "property": "plasma frequency and Fermi velocity", "method": {"name": "r²SCAN", "program": "The DFT code and BoltzTraP2 26.3.1", "known_error": "In our tests on 28 metals, its plasma frequencies missed the measured ones by 13% in the median and were mostly too high, most of all in the magnets Fe and FeSn, at 1.7 and 2.6 times the measured."}, "notes": ["BoltzTraP2 interpolated the bands from 535 irreducible k-points. The sums over the Fermi surface are at 300 K, without spin–orbit coupling. The plasma frequency is Drude's, unscreened. All electrons are taken to have one mean free path λ, which isn't calculated. Correlations that make electrons heavier are left out.", "These are the figures of the magnetic order that is given, and can change much with that order."], "caution": "The crystal's structure or ground state is in some doubt; see the notes after the results.", "structure": {"cell": {"a": 8.588, "b": 3.94, "c": 10.377}, "sites": [["Ca", "2a", 0, 0, 0], ["Y", "2b", 0.5, 0, 0.1317], ["Ru", "2a", 0, 0, 0.28], ["Ru", "2b", 0.5, 0, 0.8409], ["In", "4c", 0.2052, 0, 0.7088], ["In", "4c", 0.2932, 0, 0.4157]], "relaxed_in": "r²SCAN", "starting_structure": "a calculated one from the Open Quantum Materials Database"}, "values": {"plasma_frequency_eV": 3.09, "rms_fermi_velocity_1e5_m_per_s": 4.38, "resistivity_times_mean_free_path_1e-16_ohm_m2": 23.7, "lowest_plasma_frequency_eV": 2.6, "highest_plasma_frequency_eV": 3.69, "resistivity_times_mean_free_path_along_best_axis_1e-16_ohm_m2": 17.2, "resistivity_times_mean_free_path_along_worst_axis_1e-16_ohm_m2": 34.0, "spin_polarisation_of_current_percent": 18}, "ground_state": {"method": "r²SCAN", "program": "dft", "energy_above_hull_meV_per_atom": 101, "magnetic_order": "ferromagnetic", "kind_of_order_is_decided_in_this_method": false}, "notes_on_the_results": {"notes": ["The plasma frequency is 3.69 eV along b, 2.88 along a and 2.60 along c, with a root mean square of 3.09.", "The resistivity times λ is 17.2 × 10⁻¹⁶ Ω m² along b, 25.5 along a and 34.0 along c, with a harmonic mean of 23.7.", "The mean plasma frequency is 2.37 eV for the majority spin and 1.98 eV for the minority spin, which add in squares. In these sums the two spins have 0.22 and 0.20 states per eV and atom, with root-mean-square velocities of 4.64 and 4.08 × 10⁵ m/s. With one relaxation time, the current's spin polarisation is 18%, in favour of the majority spin.", "The remaining notes are on the crystal's structure and ground state.", "The magnetic order is undecided, since the lowest states are too close to rank with confidence. DFT often gives a metal weak moments that the real one lacks, so this one's may not be real.", "The ground state leaves out spin–orbit coupling, which is strong on Ru, and can change or remove the moments, and with them the order and any gap."]}, "run_times": {"this_property": ["r²SCAN single point with band energies, 5 runs (8 atoms, 576 k-points, spin-polarised): from 28 s (bands at 88 k-points) to 93 s (bands at 535 k-points) on 16 vCPUs, summing to 4.5 min.", "BoltzTraP2, band interpolation and Boltzmann transport, 3 runs (8 atoms, 12 bands): from 3 s (88 irreducible k-points) to 5 s (535 irreducible k-points) on 4 vCPUs (AMD EPYC), summing to 12 s.", "Together these used 73 vCPU-minutes."]}}